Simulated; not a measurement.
{"formula": "Mn4(PO4)3", "space_group": "Cc", "property": "band gap", "method": {"name": "HSE06, without phonons or spin–orbit coupling", "program": "dft", "known_error": "In our tests on 44 magnetic insulators of 3d metals, HSE06 missed the measured gap, mostly an edge of absorption, by 0.7 eV on average, and was usually too wide."}, "notes": ["The least direct gap is taken within one spin.", "HSE06's band edges were sought on its k-mesh, at points where the ground state's bands lie at or near their edges, and where its own levels pointed to a narrower gap. So a place that symmetry doesn't fix is usually taken from those bands, and is only rough.", "HSE06 can hold up moments and open a false gap in a compound that is really a metal, as many with one d electron or a mixed valence are.", "Coordinates of k are in the reciprocal axes of the conventional cell.", "The remaining notes are on the crystal's structure and ground state.", "r²SCAN+U can choose the wrong magnetic order, or give one to a crystal that really has none."], "caution": "The crystal's structure or ground state is in some doubt; see the notes after the results.", "values": {"band_gap_eV": 1.62, "gap_type": "indirect", "valence_top_at": "zone-boundary point k = (0.5, 0.5, −0.5)", "conduction_bottom_at": "near k = (0.03, 0.53, 0)", "least_direct_gap_eV": 1.81, "least_direct_gap_at": "near k = (0.03, 0.49, 0.01)", "sizes_of_the_largest_moments_within_atomic_spheres_μB": {"Mn": 4.28}}, "structure": {"cell": {"a": 12.279, "b": 12.614, "c": 6.446, "beta": 115.66}, "sites": [["Mn", "4a", 0, 0.0074, 0], ["Mn", "4a", 0.0177, 0.252, 0.2028], ["Mn", "4a", 0.2342, 0.3462, 0.0739], ["Mn", "4a", 0.3024, 0.1409, 0.8202], ["P", "4a", 0.0162, 0.2054, 0.6985], ["P", "4a", 0.2569, 0.3981, 0.5809], ["P", "4a", 0.2708, 0.1198, 0.297], ["O", "4a", 0.0569, 0.2776, 0.9089], ["O", "4a", 0.1101, 0.1264, 0.6864], ["O", "4a", 0.1344, 0.1114, 0.2434], ["O", "4a", 0.1934, 0.34, 0.3471], ["O", "4a", 0.2009, 0.5082, 0.5573], ["O", "4a", 0.2379, 0.3316, 0.7607], ["O", "4a", 0.2822, 0.1996, 0.1186], ["O", "4a", 0.3174, 0.0155, 0.2559], ["O", "4a", 0.3452, 0.1667, 0.537], ["O", "4a", 0.3958, 0.4088, 0.6527], ["O", "4a", 0.4226, 0.3758, 0.2138], ["O", "4a", 0.4687, 0.2278, 0.979]], "relaxed_in": "r²SCAN+U (U = 1.7 eV on Mn)", "starting_structure": "a calculated one from the Materials Project"}, "ground_state": {"method": "r²SCAN+U", "program": "dft", "energy_above_hull_meV_per_atom": 12, "band_gap_eV": 0.53, "magnetic_order": "ferrimagnetic", "kind_of_order_is_decided_in_this_method": false}, "notes_on_the_results": {"notes": ["Both edges belong to the majority spin.", "The remaining notes are on the crystal's structure and ground state.", "The crystal's relaxation moved far from the starting structure.", "The magnetic order is undecided, since the lowest states are too close to rank with confidence."]}, "run_times": {"this_property": ["HSE06 single point with band energies (38 atoms, 18 k-points, bands at 10 k-points, spin-polarised): 5.2 min on 16 vCPUs (AMD EPYC)."]}}